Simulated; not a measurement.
{"formula": "CaBi2", "space_group": "Cmcm", "property": "Seebeck coefficient against doping and temperature", "of": {"carriers": "holes"}, "method": {"name": "Boltzmann equation at a constant relaxation time, on HSE06's bands with spin–orbit coupling, as our own script fitted them to its levels and r²SCAN's", "program": "The DFT code and BoltzTraP2 26.3.1", "known_error": "In our tests on five undoped semimetals at 300 K, it had the wrong sign in two, and missed the measured coefficients by 8 to 79 μV/K, while it gave another, Fe₂VAl, a false gap of about 1 eV. In later tests with the DFT code on ScAs and WSi₂, whose bands overlap by over 1 eV, it had the right signs, and missed their small coefficients by up to 7 μV/K. Our only test on a doped crystal whose bands overlap by over 0.1 eV in r²SCAN was Cu₃SbSe₄, which is really a semiconductor, and there it missed measured coefficients by up to 370 μV/K."}, "notes": ["Each mass is that of one parabolic band with as many holes and the same conductivity or Seebeck coefficient. Those are of the holes alone, and count the undoped crystal's own among them.", "The values without an axis are for grains of all orientations side by side.", "While one sign of carrier conducts, the coefficient depends on how the relaxation time changes with energy, and not on its length. The second set of values has scattering in proportion to the density of states, which in doped crystals missed measurements by more, nearly always falling short, and sometimes had the wrong sign. Among undoped semimetals it had the measured sign in CoSi, NbP, NbAs, TaAs and ScAs, but on r²SCAN's bands not in Fe₂VAl.", "Doping only moves the Fermi level in the static crystal's bands, which is crude at 10²¹ per cm³. Phonon drag and polarons are left out, and whether the crystal can be so doped or so heated isn't calculated."], "caution": "Some of these results are doubtful; see the notes after them.", "structure": {"cell": {"a": 4.734, "b": 17.195, "c": 4.503}, "sites": [["Ca", "4c", 0, 0.1003, 0.25], ["Bi", "4c", 0, 0.4359, 0.25], ["Bi", "4c", 0, 0.7418, 0.25]], "relaxed_in": "r²SCAN+rVV10", "starting_structure": "a measured one from the Crystallography Open Database"}, "values": {"seebeck_coefficient_microvolt_per_K": null}, "ground_state": {"method": "r²SCAN+rVV10", "program": "dft", "energy_above_hull_meV_per_atom": 0, "magnetic_order": "none"}, "notes_on_the_results": {"notes": ["The interpolation misses further points by about 12 meV, which is more than our check allows. So the figures are only a guide, and aren't counted as this crystal's values.", "The bands are r²SCAN's, corrected by a fit to HSE06's own levels at 77 k-points. Near the edges the fit misses a point that is left out of it by about 18 meV, on average.", "The bands have an overlap of 1.17 eV, against an overlap of 1.07 eV in r²SCAN with spin–orbit coupling. A narrow gap or an overlap can change much with the method, and these results with it. HSE06 was made self-consistent on a thin k-mesh, which can widen a narrow gap by about 0.05 eV.", "Within 0.3 eV of their top, the valence bands have maxima at a point near k = (0, 0, 0.06) (2 valleys) and at a point near k = (0, 0.76, 0) (2 valleys, 0.20 eV lower). Here k is in the reciprocal axes of the conventional cell. Valleys with a barrier of under 15 meV between them count as one.", "BoltzTraP2 interpolated the bands from 782 k-points that symmetry leaves distinct, and misses further points in and around the overlap by about 12 meV.", "If the real crystal has a gap, even HSE06 may leave it too narrow or closed, since the structure was relaxed without one, which can move the bonds that set it.", "The undoped crystal's own electrons and holes change the coefficient by 10 μV/K or more up to 10²¹ per cm³ at 300 K, up to 10²¹ at 600 K and up to 10²¹ at 900 K, and the second set's often at heavier doping and lower temperature too. Those values, of which some even have their sign reversed, hang on the overlap, and on giving electrons and holes the same relaxation time.", "The undoped values hang on the overlap, and the coefficient above all on the assumption that electrons and holes have the same relaxation time.", "No doping that was calculated gives the coefficient the carriers' own sign, so they have no power factor.", "The remaining notes are on the crystal's structure and ground state.", "An estimate puts this formula's other structure higher. It rests on a stored DFT result in the DFT code's r²SCAN, shifted by a fit to the scale of the DFT code's r²SCAN+rVV10. Only the shift depends on a structure that a learned potential relaxed."]}, "run_times": {"this_property": ["r²SCAN single point, 2 runs (6 atoms): 6 s (48 k-points) and 27 s (512 k-points) on 4 vCPUs (AMD EPYC).", "r²SCAN single point with band energies (6 atoms, 280 k-points, bands at 220 k-points): 9 s on 16 vCPUs (AMD EPYC).", "r²SCAN+SOC single point with band energies, 9 runs (6 atoms, 270 k-points): from 15 s (bands at 9 k-points) to 30 s (bands at 129 k-points) on 16 vCPUs (AMD EPYC), summing to 3.3 min.", "Gaussian-process model of a hybrid's correction to the bands, 4 runs: 1 to 2 s each on 4 vCPUs (AMD EPYC), summing to 7 s.", "HSE06+SOC single point with band energies, 3 runs (6 atoms, 20 k-points, light settings): from 5.7 min (bands at 20 k-points) to 7.4 min (bands at 28 k-points) on 16 vCPUs (AMD EPYC), summing to 19 min.", "BoltzTraP2, band interpolation and Boltzmann transport (6 atoms, 8 bands, 782 irreducible k-points): 29 s on 4 vCPUs (AMD EPYC).", "BoltzTraP2, band interpolation and search for valleys (6 atoms, 8 bands, 782 irreducible k-points): 25 s on 4 vCPUs (AMD EPYC).", "Together these used 6.1 vCPU-hours."]}}